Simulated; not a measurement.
{"formula": "Y2RhPt5", "space_group": "Pbam", "property": "relaxed structure and formation energy", "method": {"name": "r²SCAN", "program": "our DFT code", "known_error": "On alloys and other crystals with few anions or none in our tests, it missed measured formation enthalpies by 0.05 eV per atom and volumes by 1.5% on average. Its competing phases and elements may have used any of our builds. Put on one zero, their energies agreed within 0.13 meV per atom in nine of ten, but about one magnetic run in fifty ended in another state."}, "notes": ["A learned potential took the relaxation's first steps, and DFT finished it. No distortion of lower symmetry was looked for, except any that an order of spins or orbitals brings, so the crystal may be unstable against one.", "The values with spin–orbit coupling rest on a further run, with no atom moved. All the others leave it out. In our tests on six compounds, our DFT code and VASP differed by 0.01 eV per atom on average in the coupling's effect on the formation energy.", "The hull is built from a list of measured and predicted phases of these elements, in the same method. Most of those were relaxed by a learned potential and then loosely by DFT, which in a few left the potential's cell as it was.", "In our tests the cohesive energies of 22 transition metals missed by 0.4 eV per atom on average, and a compound carries its elements' errors in proportion.", "The states at the Fermi level are averaged over about 0.1 eV.", "A label such as Pt1 counts that element's sites, in the structure's order.", "The formation energy is relative to hcp Y (ferromagnetic in r²SCAN, unlike the real metal; the moments lower that metal by about 40 meV per Y atom), fcc Rh and fcc Pt.", "Our list of phases has no other structure of this formula, so none was compared."], "structure": {"cell": {"a": 5.78, "b": 11.572, "c": 4.069}, "sites": [["Y", "4g", 0.2449, 0.1237, 0], ["Rh", "2b", 0, 0, 0.5], ["Pt", "2d", 0, 0.5, 0.5], ["Pt", "4g", 0.2484, 0.376, 0], ["Pt", "4h", 0.0034, 0.7506, 0.5]], "relaxed_in": "r²SCAN", "before_relaxation": {"source": "a calculated one from the Alexandria database", "space_group": "Pbam", "cell": {"a": 5.826, "b": 11.657, "c": 4.101}, "sites": [["Y", "4g", 0.2454, 0.1237, 0], ["Rh", "2b", 0, 0, 0.5], ["Pt", "2d", 0, 0.5, 0.5], ["Pt", "4g", 0.2484, 0.3758, 0], ["Pt", "4h", 0.0036, 0.7505, 0.5]]}}, "values": {"formation_energy_eV_per_atom": -0.969, "energy_above_hull_meV_per_atom": 18, "cohesive_energy_eV_per_atom": 6.23, "band_gap_eV": 0.0, "states_at_fermi_level_per_eV_per_atom": 0.89, "unenhanced_sommerfeld_coefficient_mJ_per_K2_per_mol_of_atoms": 2.1, "density_g_per_cm3": 15.33, "volume_Å3_per_atom": 17.01, "magnetic_order": "none", "formation_energy_with_spin_orbit_eV_per_atom": -0.933, "band_gap_with_spin_orbit_eV": 0.0, "states_at_fermi_level_with_spin_orbit_per_eV_per_atom": 0.89, "dimensions_of_bonding": 3, "is_polar": false, "nearest_neighbours_Å": {"Y–Rh": 2.86, "Pt–Pt": 2.87, "Y–Pt": 2.87}, "neighbours": {"Y": "2 Rh at 2.86 Å and 10 Pt at 2.87 to 2.92 Å [cuboctahedron]", "Rh": "4 Y at 2.86 Å and 8 Pt (4 at 2.88 and 4 at 2.89 Å) [cuboctahedron]", "Pt1": "6 Pt (4 at 2.87 and 2 at 2.90 Å), 2 Rh at 2.89 Å and 4 Y at 2.89 Å [cuboctahedron]", "Pt2": "4 Y (2 at 2.87, 1 at 2.91 and 1 at 2.92 Å), 6 Pt (2 at 2.87, 2 at 2.88 and 2 at 2.90 Å) and 2 Rh at 2.88 Å [cuboctahedron]", "Pt3": "7 Pt (2 at 2.88, 2 at 2.89 and 3 at 2.90 Å), 4 Y (2 at 2.88 and 2 at 2.90 Å) and 1 Rh at 2.89 Å [cuboctahedron]"}, "lowest_mixture_of_other_formulas": [{"formula": "YPt3", "space_group": "Pm-3m", "share_of_atoms": 0.75, "formation_energy_eV_per_atom": -1.057, "structure_is_from": "the Materials Project"}, {"formula": "YRh2Pt", "space_group": "R-3m", "share_of_atoms": 0.25, "formation_energy_eV_per_atom": -0.774, "structure_is_by_analogy": true}], "energy_above_that_mixture_meV_per_atom": 18}, "notes_on_the_results": {"notes": ["No lower state came from starting with parallel or opposed spins."]}, "run_times": {"relaxation_and_ground_state": ["The learned potential PET-MAD, first guess at the structure, which DFT may not use (16 atoms): 13 s on 4 vCPUs (AMD EPYC).", "Our DFT code, r²SCAN single point, 4 runs (16 atoms): from 13 s (144 k-points, light settings) to 45 s (32 k-points, spin-polarised) on 4 vCPUs, summing to 1.8 min.", "Our DFT code, r²SCAN single point, 18 runs: from 12 s (16 atoms, 150 k-points, spin-polarised, light settings) to 1.9 min (32 atoms, 75 k-points, spin-polarised, light settings) on 16 vCPUs, summing to 9.9 min.", "Our DFT code, r²SCAN relaxation (16 atoms, 140 k-points, 5 steps): 17 s on 16 vCPUs (Intel Xeon).", "Our DFT code, r²SCAN single point with band energies (16 atoms, 180 k-points, bands at 156 k-points): 60 s on 16 vCPUs (Intel Xeon).", "Our DFT code, r²SCAN single point with density of states (16 atoms, 64 k-points, 512-point k-mesh for the density of states): 12 s on 16 vCPUs (AMD EPYC).", "Our DFT code, r²SCAN+SOC single point with density of states (16 atoms, 64 k-points, 512-point k-mesh for the density of states): 37 s on 16 vCPUs (AMD EPYC).", "Together these used 3.3 vCPU-hours."]}}